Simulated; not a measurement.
{"formula": "Sr2SnGe", "space_group": "P2_1/m", "property": "plasma frequency and Fermi velocity", "method": {"name": "r²SCAN", "program": "The DFT code and BoltzTraP2 26.3.1", "known_error": "In our tests on 28 metals, its plasma frequencies missed the measured ones by 13% in the median and were mostly too high, most of all in the magnets Fe and FeSn, at 1.7 and 2.6 times the measured."}, "notes": ["BoltzTraP2 interpolated the bands from 608 irreducible k-points. The sums over the Fermi surface are at 300 K, without spin–orbit coupling. The plasma frequency is Drude's, unscreened. All electrons are taken to have one mean free path λ, which isn't calculated. Correlations that make electrons heavier are left out."], "values": {"plasma_frequency_eV": 2.57, "rms_fermi_velocity_1e5_m_per_s": 5.1, "resistivity_times_mean_free_path_1e-16_ohm_m2": 40.1, "lowest_plasma_frequency_eV": 1.67, "highest_plasma_frequency_eV": 3.23, "resistivity_times_mean_free_path_along_best_axis_1e-16_ohm_m2": 26.4, "resistivity_times_mean_free_path_along_worst_axis_1e-16_ohm_m2": 79.4}, "structure": {"cell": {"a": 6.397, "b": 4.347, "c": 9.499, "beta": 105.3}, "sites": [["Sr", "2e", 0.1956, 0.25, 0.4261], ["Sr", "2e", 0.7142, 0.25, 0.9378], ["Sn", "2e", 0.6376, 0.25, 0.2853], ["Ge", "2e", 0.1352, 0.25, 0.7878]], "relaxed_in": "r²SCAN", "starting_structure": "a calculated one from the Alexandria database"}, "ground_state": {"method": "r²SCAN", "program": "dft", "energy_above_hull_meV_per_atom": 14, "magnetic_order": "none"}, "notes_on_the_results": {"notes": ["The plasma frequency is 3.23 eV along b, 2.58 along [101] and 1.67 at 22° from [10−1], with a root mean square of 2.57. On their own k-mesh, these sums have 0.31 states per eV and atom at the Fermi level.", "The resistivity times λ is 26.4 × 10⁻¹⁶ Ω m² along b, 41.1 along [101] and 79.4 at 21° from [10−1], with a harmonic mean of 40.1."]}, "run_times": {"this_property": ["r²SCAN single point with band energies, 5 runs (8 atoms, 180 k-points): from 14 s (bands at 320 k-points) to 21 s (bands at 608 k-points) on 16 vCPUs (AMD EPYC), summing to 82 s.", "BoltzTraP2, band interpolation and Boltzmann transport, 3 runs (8 atoms, 5 bands): from 2 s (91 irreducible k-points) to 3 s (608 irreducible k-points) on 4 vCPUs (Intel Xeon), summing to 8 s.", "Together these used 22 vCPU-minutes."]}}